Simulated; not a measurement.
{"step": "Al(CH3)2BrCl* → Al(CH3)BrCl* + CH3*", "face": "D0₂₃-ZrAl₃(110)", "about": "Part of a network of reactions for the thermal atomic layer deposition of ZrAl3 on itself. The slab was cut from the crystal at rev-vdW-DF2's lattice (a = 4.007, c = 17.296 Å), and is 8.6 Å thick, with its lowest 57% of atoms held and Al outermost. In rev-vdW-DF2 it had the lowest surface energy of 26 endings of 5 low-index faces that aren't polar, each in its smallest cell, at chemical potentials midway between those of the film's equilibria with its two neighbouring solids. In rev-vdW-DF2's tests of this slab with Cl, CO and an adatom, a finer k-mesh than the energies' moved an energy of adsorption by up to 0.03 eV (1.9%), a wider cell (where the site was the same) by 0.01 eV (0.7%), and more held layers by 0.05 eV (3.6%), where the percentages are of those energies' mean size. The film is taken to be this form of the crystal, though it may grow in another, or be amorphous.", "method": "Plane-wave PAW DFT in our DFT code. rev-vdW-DF2 made the structures and vibrations, from starts that learned potentials proposed, and r²SCAN+rVV10, optB88-vdW and RPBE are single points on those structures. optB88-vdW is close kin to rev-vdW-DF2, so their agreement shows little, and RPBE has no dispersion, so it binds large fragments too weakly. A star marks what is adsorbed. Each fragment is alone in its cell on a clean face, where a film that grows is crowded and rough. Energies are electronic, with no zero-point energy unless they say so. The slab is Al66Zr18, with its lowest 48 atoms held, in a cell of 1.47 nm² by 27.5 Å, with a dipole correction. Its k-mesh is 2×2 shifted for structures and 3×3 shifted for energies, which are extrapolated from a Gaussian smearing of 0.2 eV. Each energy had a search for lower electronic states. rev-vdW-DF2's also tested for a magnet, and the other methods have spin only where it found one. Wavenumbers are with the slab held still, so by the reduced mass the stretch of a bond to one of its atoms is too low, by up to about half where that atom is much the lighter. Reactants and products are each at their lowest found, and apart, from runs that aren't among those timed here. Atoms count as bonded within 1.22 times the sum of their covalent radii plus 0.1 Å, and hollows of different stacking aren't told apart.", "search": "The learned potential PET-MAD began 18 scans and 40 guesses with the bonds half made, and refined the lowest, which it also tried at 24 other places. Another learned potential climbed from 32 copies of the lowest tops. DFT tried 4 of the lowest paths, and a lower one may exist. Moves between sites and conformers are taken to be faster than the step. One calculator jumped between all these structures, which is the likely cause of any warning on its trajectory's energy.", "known_errors": ["Against 15 barriers of small molecules on Ru, Rh, Ir and NiAl, derived from measurements (three are those of functionals that match molecular beams, one of them RPBE), the mean absolute error was 0.41 eV (46% of the mean size) in rev-vdW-DF2, 0.50 (55%) in r²SCAN+rVV10, 0.35 (39%) in optB88-vdW and 0.16 (18%) in RPBE. On average rev-vdW-DF2 put the 7 from the gas 0.56 eV (77%) too low, the 5 splittings on the surface 0.29 eV (31%) too low and the 3 recombinations 0.28 eV (22%) too high. In rev-vdW-DF2, 29 differences between them of over 0.2 eV (0.87 on average) were 58% off, and 86% had the right sign. So rev-vdW-DF2 missed our pass mark (0.2 eV and 25%, with differences under 50% off and 85% right in sign). RPBE met it. Trends between faces are barely tested. No measured case had a halogen, a precursor or a large ligand, or was on Mo or a silicide.", "In all 26 whole reactions that were checked against tabulated enthalpies (of metal halides, carbonyls and RuO₄), all four methods put the way from the gaseous precursor to the film too far uphill, by a mean 1.6 to 1.9 eV a molecule (47% to 57% of the mean size). Their spread doesn't show this error, and how it's shared among the steps is unknown.", "A random 162 steps were searched again on PET-MAD alone, about three times as hard and from another seed. In rev-vdW-DF2 its top was over 0.1 eV lower (about 14% of a typical barrier) in 24, and that much higher in 11. Only 10 of the lower ones were converged saddles that lead to the products, and those were at most 0.5 eV lower.", "As a test of the program alone, VASP made r²SCAN+rVV10 single points on the same structures for 1099 steps of smaller fragments without spin. Its barriers differed from our DFT code's by a mean 0.004 eV (0.6% of their mean size), and by at most 0.03."], "outcome": "The top is a saddle that was converged on DFT's forces, with a negative curvature along its mode. DFT relaxations from its two sides gave the structures before and after it. Those could stop at 0.05 eV/Å, so either may be a shelf and no true minimum.", "top_above_the_reactants_eV": {"rev-vdW-DF2": 1.1, "r²SCAN+rVV10": 1.17, "optB88-vdW": 1.13, "RPBE": 1.27, "range": "0.17 eV, 15% of their mean size (0.07 eV without RPBE)"}, "reaction_energy_eV": {"rev-vdW-DF2": -0.47, "r²SCAN+rVV10": -0.49, "optB88-vdW": -0.37, "RPBE": -0.31, "range": "0.18 eV, 44% of their mean size (0.12 eV without RPBE)", "signs": "agree"}, "rates": {"about": "By transition-state theory, at kT/h over the highest in free energy of the top and the two sides, with no tunnelling, diffusion or count of equivalent paths. Where two fragments meet, a constant is per site, and is to be multiplied by both coverages. The adsorbate's atoms vibrate harmonically on a rigid slab, with imaginary modes and those under 50 cm⁻¹ raised to that, which understates the entropy of what is loosely bound.", "°C": [200, 300, 400], "forward": {"rev-vdW-DF2_zero_point_change_to_the_top_eV": -0.01, "rev-vdW-DF2_prefactor_over_the_top_at_300_°C_per_s": "8.4e+11", "log10_rate_constant_per_s": {"rev-vdW-DF2": [0.4, 2.4, 3.8], "r²SCAN+rVV10": [-0.3, 1.8, 3.3], "optB88-vdW": [0.0, 2.1, 3.6], "RPBE": [-1.4, 0.9, 2.5], "range": [1.8, 1.5, 1.3], "range_without_RPBE": [0.7, 0.6, 0.5]}}, "backward": {"rev-vdW-DF2_zero_point_change_to_the_top_eV": 0.01, "rev-vdW-DF2_prefactor_over_the_top_at_300_°C_per_s": "7.1e+11", "log10_rate_constant_per_s": {"rev-vdW-DF2": [-5.0, -2.1, 0.0], "r²SCAN+rVV10": [-5.9, -2.8, -0.6], "optB88-vdW": [-4.2, -1.4, 0.5], "RPBE": [-5.1, -2.2, -0.1], "range": [1.7, 1.4, 1.1], "range_without_RPBE": [1.7, 1.4, 1.1]}}}, "in_rev-vdW-DF2": {"apart": {"Al(CH3)2BrCl*": "Br to 1 Al; Cl to 1 Al", "Al(CH3)BrCl*": "Al to 4 Al and 1 Zr; Br to 1 Al; Cl to 1 Al", "CH3*": "C to 1 Al"}, "along_the_path": {"before": {"eV_against_the_top_on_the_structures_mesh": -1.04, "parting_Al1–C7_Å": 1.96, "bonded": "Br to 1 Al; Cl to 1 Al"}, "top": {"eV_against_the_top_on_the_structures_mesh": 0.0, "parting_Al1–C7_Å": 2.72, "bonded": "C to 1 Al; Cl to 1 Al"}, "after": {"eV_against_the_top_on_the_structures_mesh": -1.24, "parting_Al1–C7_Å": 3.43, "bonded": "Al to 4 Al and 1 Zr; Br to 1 Al; C to 1 Al; Cl to 1 Al"}}, "at_the_top": {"bonds_to_the_slab_Å": {"C7–Al(s)": [2.04], "Cl11–Al(s)": [2.48]}, "own_bonds_Å": {"Al1–Br2": 2.32, "Al1–C3": 1.94, "Al1–H9": 2.02, "Al1–Cl11": 2.26}, "bader_charge_e": -0.98, "bader_charges_e": {"Al1": 2.19, "Br2": -0.78, "C3": -0.71, "C7": -0.65, "Cl11": -0.9}, "work_function_eV": {"clean": 4.21, "with_it": 4.16}, "largest_move_of_a_slab_atom_Å": 0.25, "wavenumbers_cm-1": "95i 23 32 38 69 82 100 118 129 137 182 189 236 295 359 448 632 646 665 687 826 1023 1180 1344 1380 1396 1401 2644 2938 2978 3015 3030 3043", "structure_Å": "Al1 0.00 0.00 2.92; Br2 -0.02 2.32 2.77; C3 -0.58 -1.00 4.48; H4 -1.52 -0.59 4.88; H5 0.19 -0.96 5.26; H6 -0.75 -2.05 4.22; C7 -2.52 -0.04 1.89; H8 -2.50 0.88 2.49; H9 -1.50 -0.42 1.62; H10 -3.05 -0.84 2.43; Cl11 2.14 -0.61 2.53; Al(s) -3.02 0.26 -0.06; Al(s) 2.05 -0.75 0.06"}}, "run_times": ["a search for a fragment's poses with the learned potential PET-MAD (95 atoms): 859 s on 16 vCPUs (AMD EPYC).", "a search for a step's saddles with the learned potential PET-MAD (95 atoms): 2,225 s on 16 vCPUs (Intel Xeon).", "rev-vdW-DF2 search for a saddle and its ends in our DFT code, with the learned potential PET-MAD choosing the steps, 2 runs (95 atoms): 703 to 2,239 s each on 16 vCPUs (AMD EPYC).", "rev-vdW-DF2 relaxation of a slab in our DFT code (84 atoms): 34 s on 16 vCPUs (Intel Xeon).", "rev-vdW-DF2 single point on a slab in our DFT code, with a search for lower electronic states, 3 runs (84 to 95 atoms): 20 to 343 s each on 16 vCPUs (AMD EPYC).", "r²SCAN+rVV10 single point on a slab in our DFT code, with a search for lower electronic states, 2 runs (84 to 95 atoms): 112 to 142 s each on 16 vCPUs (AMD EPYC).", "optB88-vdW single point on a slab in our DFT code, with a search for lower electronic states, 2 runs (84 to 95 atoms): 71 to 95 s each on 16 vCPUs (AMD EPYC, Intel Xeon).", "RPBE single point on a slab in our DFT code, with a search for lower electronic states, 2 runs (84 to 95 atoms): 30 to 80 s each on 16 vCPUs (AMD EPYC, Intel Xeon).", "searches for saddles and their ends with a learned potential, and not DFT (95 atoms): 30 s on one shared H100.", "rev-vdW-DF2 force constants of an adsorbate by finite differences in our DFT code, 2 runs (95 atoms): 660 to 727 s each on 16 vCPUs (AMD EPYC, Intel Xeon)."]}